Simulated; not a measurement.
{"formula": "CdP4O11", "space_group": "P-1", "property": "electric field gradients and quadrupole couplings", "method": {"name": "r²SCAN", "program": "dft", "known_error": "In our tests on 74 crystals, 83 quadrupole couplings of various elements lay typically 10% from the measured ones, and within 25% four times in five, though small ones can be far off."}, "notes": ["The gradients are for atoms at rest. Vzz is the tensor's principal value of largest size. A coupling is the size of eQVzz/h, for the isotope's tabulated quadrupole moment Q (Stone, IAEA, INDC(NDS)-0833, 2021). A site's number counts its element's sites in the structure's order.", "The remaining notes are on the crystal's structure and ground state.", "The gap in r²SCAN is typically 20 to 30% too narrow, by our tests."], "structure": {"cell": {"a": 9.431, "b": 9.468, "c": 10.926, "alpha": 108.8, "beta": 108.9, "gamma": 90.18}, "sites": [["Cd", "2i", 0.226, 0.2631, 0.4866], ["Cd", "2i", 0.2603, 0.7583, 0.0207], ["P", "2i", 0.085, 0.4373, 0.7466], ["P", "2i", 0.1039, 0.2334, 0.9107], ["P", "2i", 0.1086, 0.9141, 0.7717], ["P", "2i", 0.231, 0.5844, 0.3935], ["P", "2i", 0.2548, 0.9139, 0.5624], ["P", "2i", 0.421, 0.0905, 0.277], ["P", "2i", 0.4278, 0.2434, 0.0793], ["P", "2i", 0.4412, 0.566, 0.2378], ["O", "2i", 0.027, 0.7558, 0.0454], ["O", "2i", 0.0436, 0.1686, 0.2813], ["O", "2i", 0.0741, 0.3255, 0.6123], ["O", "2i", 0.0894, 0.5452, 0.2579], ["O", "2i", 0.0995, 0.0909, 0.7861], ["O", "2i", 0.1432, 0.3644, 0.8667], ["O", "2i", 0.1729, 0.5869, 0.8047], ["O", "2i", 0.1788, 0.8609, 0.6494], ["O", "2i", 0.1846, 0.0249, 0.5032], ["O", "2i", 0.222, 0.5162, 0.4937], ["O", "2i", 0.2238, 0.9156, 0.9017], ["O", "2i", 0.25, 0.2413, 0.0378], ["O", "2i", 0.2591, 0.7625, 0.448], ["O", "2i", 0.3057, 0.9585, 0.2108], ["O", "2i", 0.3211, 0.585, 0.1197], ["O", "2i", 0.3648, 0.5376, 0.3426], ["O", "2i", 0.4, 0.23, 0.3775], ["O", "2i", 0.4221, 0.3252, 0.6834], ["O", "2i", 0.4232, 0.9698, 0.6542], ["O", "2i", 0.4673, 0.132, 0.1601], ["O", "2i", 0.4836, 0.2095, 0.964], ["O", "2i", 0.4944, 0.4009, 0.1916]], "relaxed_in": "r²SCAN", "starting_structure": "a calculated one from the Materials Project"}, "values": {"sites": {"Cd1": {"Vzz_1e21_V_per_m2": 7.18, "asymmetry": 0.38}, "Cd2": {"Vzz_1e21_V_per_m2": 6.95, "asymmetry": 0.19}, "P1": {"Vzz_1e21_V_per_m2": -10.0, "asymmetry": 0.4}, "P2": {"Vzz_1e21_V_per_m2": -6.46, "asymmetry": 0.36}, "P3": {"Vzz_1e21_V_per_m2": -9.96, "asymmetry": 0.43}, "P4": {"Vzz_1e21_V_per_m2": -6.39, "asymmetry": 0.41}, "P5": {"Vzz_1e21_V_per_m2": -6.87, "asymmetry": 0.23}, "P6": {"Vzz_1e21_V_per_m2": -9.66, "asymmetry": 0.41}, "P7": {"Vzz_1e21_V_per_m2": -6.68, "asymmetry": 0.37}, "P8": {"Vzz_1e21_V_per_m2": -9.36, "asymmetry": 0.41}, "O1": {"Vzz_1e21_V_per_m2": 8.99, "asymmetry": 0.09, "Vzz_axis": "towards a neighbouring P", "isotope": "17O", "quadrupole_coupling_size_MHz": 5.57, "highest_NQR_line_MHz": 1.67}, "O2": {"Vzz_1e21_V_per_m2": 9.06, "asymmetry": 0.13, "Vzz_axis": "towards a neighbouring P", "isotope": "17O", "quadrupole_coupling_size_MHz": 5.61, "highest_NQR_line_MHz": 1.68}, "O3": {"Vzz_1e21_V_per_m2": 8.67, "asymmetry": 0.16, "Vzz_axis": "towards a neighbouring P", "isotope": "17O", "quadrupole_coupling_size_MHz": 5.37, "highest_NQR_line_MHz": 1.6}, "O4": {"Vzz_1e21_V_per_m2": 13.2, "asymmetry": 0.48, "Vzz_axis": "at 25° to its shortest bond (to P)", "isotope": "17O", "quadrupole_coupling_size_MHz": 8.16, "highest_NQR_line_MHz": 2.35}, "O5": {"Vzz_1e21_V_per_m2": 13.7, "asymmetry": 0.43, "Vzz_axis": "at 21° to its shortest bond (to P)", "isotope": "17O", "quadrupole_coupling_size_MHz": 8.45, "highest_NQR_line_MHz": 2.45}, "O6": {"Vzz_1e21_V_per_m2": 14.5, "asymmetry": 0.28, "Vzz_axis": "at 19° to its shortest bond (to P)", "isotope": "17O", "quadrupole_coupling_size_MHz": 8.97, "highest_NQR_line_MHz": 2.65}, "O7": {"Vzz_1e21_V_per_m2": 8.6, "asymmetry": 0.14, "Vzz_axis": "towards a neighbouring P", "isotope": "17O", "quadrupole_coupling_size_MHz": 5.32, "highest_NQR_line_MHz": 1.59}, "O8": {"Vzz_1e21_V_per_m2": 14.9, "asymmetry": 0.27, "Vzz_axis": "at 17° to its shortest bond (to P)", "isotope": "17O", "quadrupole_coupling_size_MHz": 9.2, "highest_NQR_line_MHz": 2.72}, "O9": {"Vzz_1e21_V_per_m2": 8.66, "asymmetry": 0.02, "Vzz_axis": "towards a neighbouring P", "isotope": "17O", "quadrupole_coupling_size_MHz": 5.36, "highest_NQR_line_MHz": 1.61}, "O10": {"Vzz_1e21_V_per_m2": 8.19, "asymmetry": 0.26, "Vzz_axis": "towards a neighbouring P", "isotope": "17O", "quadrupole_coupling_size_MHz": 5.07, "highest_NQR_line_MHz": 1.5}, "O11": {"Vzz_1e21_V_per_m2": 8.64, "asymmetry": 0.06, "Vzz_axis": "towards a neighbouring P", "isotope": "17O", "quadrupole_coupling_size_MHz": 5.35, "highest_NQR_line_MHz": 1.6}, "O12": {"Vzz_1e21_V_per_m2": 14.7, "asymmetry": 0.25, "Vzz_axis": "at 18° to its shortest bond (to P)", "isotope": "17O", "quadrupole_coupling_size_MHz": 9.12, "highest_NQR_line_MHz": 2.7}, "O13": {"Vzz_1e21_V_per_m2": 15.1, "asymmetry": 0.22, "Vzz_axis": "at 17° to its shortest bond (to P)", "isotope": "17O", "quadrupole_coupling_size_MHz": 9.36, "highest_NQR_line_MHz": 2.78}, "O14": {"Vzz_1e21_V_per_m2": 8.42, "asymmetry": 0.21, "Vzz_axis": "towards a neighbouring P", "isotope": "17O", "quadrupole_coupling_size_MHz": 5.21, "highest_NQR_line_MHz": 1.55}, "O15": {"Vzz_1e21_V_per_m2": 8.81, "asymmetry": 0.1, "Vzz_axis": "towards a neighbouring P", "isotope": "17O", "quadrupole_coupling_size_MHz": 5.45, "highest_NQR_line_MHz": 1.63}, "O16": {"Vzz_1e21_V_per_m2": 14.2, "asymmetry": 0.27, "Vzz_axis": "at 18° to its shortest bond (to P)", "isotope": "17O", "quadrupole_coupling_size_MHz": 8.79, "highest_NQR_line_MHz": 2.6}, "O17": {"Vzz_1e21_V_per_m2": 8.28, "asymmetry": 0.17, "Vzz_axis": "towards a neighbouring P", "isotope": "17O", "quadrupole_coupling_size_MHz": 5.13, "highest_NQR_line_MHz": 1.53}, "O18": {"Vzz_1e21_V_per_m2": 8.87, "asymmetry": 0.05, "Vzz_axis": "towards a neighbouring P", "isotope": "17O", "quadrupole_coupling_size_MHz": 5.49, "highest_NQR_line_MHz": 1.65}, "O19": {"Vzz_1e21_V_per_m2": 14.3, "asymmetry": 0.21, "Vzz_axis": "at 18° to its shortest bond (to P)", "isotope": "17O", "quadrupole_coupling_size_MHz": 8.85, "highest_NQR_line_MHz": 2.63}, "O20": {"Vzz_1e21_V_per_m2": 14.4, "asymmetry": 0.32, "Vzz_axis": "at 19° to its shortest bond (to P)", "isotope": "17O", "quadrupole_coupling_size_MHz": 8.91, "highest_NQR_line_MHz": 2.62}, "O21": {"Vzz_1e21_V_per_m2": 7.99, "asymmetry": 0.32, "Vzz_axis": "towards a neighbouring P", "isotope": "17O", "quadrupole_coupling_size_MHz": 4.95, "highest_NQR_line_MHz": 1.46}, "O22": {"Vzz_1e21_V_per_m2": 14.3, "asymmetry": 0.31, "Vzz_axis": "at 20° to its shortest bond (to P)", "isotope": "17O", "quadrupole_coupling_size_MHz": 8.83, "highest_NQR_line_MHz": 2.6}}}, "ground_state": {"method": "r²SCAN", "program": "dft", "energy_above_hull_meV_per_atom": 0, "magnetic_order": "none"}, "notes_on_the_results": {"notes": ["By Löwdin's projections, O12's p orbital along the axis of Vzz holds 1.47 electrons, and the two across it 1.82 each on average; O13's p orbital along the axis of Vzz holds 1.48 electrons, and the two across it 1.82 each on average; O8's p orbital along the axis of Vzz holds 1.48 electrons, and the two across it 1.82 each on average. These counts move charge from anions to cations, so they compare only between sites with like neighbours, and to about 0.03 electron. In our tests such counts followed large changes of a gradient, but not always those of about 10%."]}, "run_times": {"this_property": ["r²SCAN single point with electric field gradients (64 atoms, 48 k-points): 41 s on 16 vCPUs (AMD EPYC).", "r²SCAN single point (64 atoms, 48 k-points): 57 s on 16 vCPUs (AMD EPYC).", "Together these used 26 vCPU-minutes."]}}